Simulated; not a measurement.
{"formula": "TiNbMnFe", "space_group": "P4mm", "property": "optical response and colour of a metal", "method": {"name": "r²SCAN", "program": "dft", "known_error": "In our tests on 21 metals, its reflectance near 633 nm missed the measured one by 4 percentage points in the median, but by 19 to 28 in copper, TiN and AuAl₂, and in an earlier test by 38 in VN."}, "notes": ["The spectrum is that of independent particles, without local fields or spin–orbit coupling. The free electrons' damping isn't calculated, but taken as 0.1 eV. The transitions between bands are smeared by 0.1 eV, and their lifetimes, which would smooth peaks and dips, are left out.", "A reflectance is a flat surface's at normal incidence, and the colour is that of its mirror reflection in daylight. They and ε are means over polarisations. The film is free-standing and has that mean ε, and the sunlight is AM1.5G. The sphere is far smaller than the wavelength, and a value for a range is a mean over photon energy.", "These are the figures of the magnetic order that is given, and can change much with that order. The plasma energy and colour can be far off if the moments are false.", "The lowest plasmon is taken as the first energy at which ε₁ rises through zero with an ε₂ under 2, or under 5 if that zero is sharp. The strongest peak of energy loss can lie far higher. Over 8 eV ε₁ often grazes zero, so the plasmon can be many eV wide, and another zero could have counted. Its energy hasn't been tested against measurement.", "The remaining notes are on the crystal's structure and ground state.", "r²SCAN puts the magnetic metals Cr, Fe and Co too low in energy beside many of their compounds, so one that has been made can seem unstable, most of all where that element is among its competing phases.", "r²SCAN can give a metal moments that are too large, or that the real one lacks, and can choose the wrong order."], "structure": {"cell": {"a": 3.021, "c": 5.98}, "sites": [["Ti", "1a", 0, 0, 0], ["Nb", "1a", 0, 0, 0.496], ["Mn", "1b", 0.5, 0.5, 0.2473], ["Fe", "1b", 0.5, 0.5, 0.751]], "relaxed_in": "r²SCAN", "starting_structure": "a calculated one from the Alexandria database"}, "values": {"unscreened_plasma_energy_of_free_electrons_eV": 3.41, "least_unscreened_plasma_energy_over_polarisations_eV": 2.64, "polarisation_of_plasmon_and_onset": "across c", "lowest_plasmon_eV": 10.87, "interband_onset_eV": null, "reflectance_percent": {"450 nm": 60, "550 nm": 61, "633 nm": 59, "650 nm": 58}, "permittivity_at_633_nm": {"ε1": 16, "ε2": 37}, "interband_ε2": {"0.5 eV": 48, "0.75 eV": 43, "1 eV": 38, "1.25 eV": 35, "1.5 eV": 33, "2 eV": 38, "3 eV": 28, "5 eV": 14}, "colour_CIELAB": {"L*": 82, "a*": -1, "b*": 1, "C*": 1}, "sunlight_absorbed_by_an_opaque_piece_percent": 40, "daylight_through_a_10_nm_film_percent": 11, "width_of_hyperbolic_range_eV": 0.0, "absorption_of_a_small_sphere_in_water_um2_per_um3": {"400 to 700 nm": 7.6, "700 to 1350 nm": 3.2}, "mean_interband_ε2_from_800_to_2500_nm": 39}, "ground_state": {"method": "r²SCAN", "program": "dft", "energy_above_hull_meV_per_atom": 61, "magnetic_order": "antiferromagnetic"}, "notes_on_the_results": {"notes": ["The free electrons' plasma energy is 3.41 eV (3.7 across c and 2.6 along c). The plasmon is given for light polarised across c, where the crystal conducts best. That polarisation's ε₁ first rises through zero at 0.57 eV, but with an ε₂ of 48 that is too damped to count as a plasmon. The lowest zero that is sharp, or has little loss, is the plasmon at 10.87 eV.", "For light polarised across c, the ε₂ of the transitions between bands is already over 1 at 0.3 eV, the lowest energy that is looked at, so no onset is given. A clear window, in which it stays under 1 just above the plasmon, is looked for only where the plasmon lies under 5 eV.", "At 633 nm, depending on the polarisation, it reflects 58% across c and 60% along c, a contrast of 2 points.", "The absorption of a small sphere of it in water has no strong, clear peak between 0.5 and 5 eV, but rises to 29 μm² per μm³ by 5 eV. The sphere's plasmon needs ε₁ near −3.5 and a small ε₂.", "From 0.3 eV, the lowest energy that is looked at, to 0.57 eV, ε₁ is negative for one polarisation and positive for another, and that is the widest of several such stretches. But to count as hyperbolic it has to be larger in size than ε₂ in both, and no such range is 0.05 eV wide. Within that stretch it comes nearest at 0.53 eV, where ε is −7.3 + 50i across c and 7.4 + 62i along c."]}, "run_times": {"this_property": ["r²SCAN single point with independent-particle optics (8 atoms, 1,936 k-points, 484-point k-mesh for the optics, 132 bands, k·p interpolation between the k-points, spin-polarised): 82 s on 16 vCPUs (AMD EPYC)."]}}